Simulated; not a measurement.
{"formula": "K2GeTe5", "space_group": "I4/mcm", "property": "orbital make-up of the electronic states", "method": {"name": "r²SCAN+rVV10, with Löwdin's projections of the states", "program": "our DFT code", "known_error": "In our tests on 61 crystals, our DFT code and VASP agreed within 0.05 eV on a centre and 1 point on a share nine times in ten, but another choice of orbitals often changes a share by 10 to 60% of itself, and typically moves a centre by 0.1 eV, or by 0.3 for an early metal's d and 0.7 for a metal's p."}, "notes": ["Our DFT code projects the states on free atoms' orbitals, made orthogonal by Löwdin's method, and our own script averages over energy, so counts and shares are approximate.", "A shell's centre is the mean energy of the middle 80% of its filled states, over all its element's atoms, and its marks are the means around their 10% and 90% points. Its count includes its share of the bonds, so a formally empty shell has one too.", "Energies are from the valence-band top, and states are counted down to −17 eV. A shell may have gaps between its marks, so its centre is a mean and needn't be a level. Weight in a distant band can pull a mark far out, and the centre too.", "The shares of the highest filled and the lowest empty state are means over any states that are degenerate with them. Those within 0.3 eV can differ, since a flatter band nearby can outweigh that state.", "The rest of the states lies in shells that aren't named, such as most elements' outer s, or in no orbital, as between the atoms. Most metals' empty p shells aren't projected on, so their neighbours' counts and shares take in part of that weight.", "These states are calculated without spin–orbit coupling, which would split Te 5p."], "caution": "The crystal's structure or ground state is in some doubt; see the notes after the results.", "structure": {"cell": {"a": 8.397, "c": 15.171}, "sites": [["K", "4a", 0, 0, 0.25], ["K", "4c", 0, 0, 0], ["Ge", "4b", 0, 0.5, 0.25], ["Te", "4d", 0, 0.5, 0], ["Te", "16l", 0.1757, 0.6757, 0.1441]], "relaxed_in": "r²SCAN+rVV10", "starting_structure": "a calculated one, made by putting other elements into a structure from the Materials Project or the Crystallography Open Database and relaxing it with the learned potential PET-OMat"}, "values": {"filled_shells": {"K 3p": {"electrons_per_atom": 6.0, "centre_eV": -14.3, "lower_mark_eV": -14.7, "upper_mark_eV": -14.0}, "Ge 4s": {"electrons_per_atom": 1.4, "centre_eV": -9.3, "lower_mark_eV": -12.8, "upper_mark_eV": -7.0}, "Ge 4p": {"electrons_per_atom": 2.4, "centre_eV": null, "lower_mark_eV": null, "upper_mark_eV": -2.4}, "Te 5s": {"electrons_per_atom": 1.9, "centre_eV": -10.88, "lower_mark_eV": -12.7, "upper_mark_eV": -6.7}, "Te 5p": {"electrons_per_atom": 4.4, "centre_eV": -2.41, "lower_mark_eV": -5.3, "upper_mark_eV": -0.6}}, "shares_within_0.3_eV_of_the_valence_band_top_percent": {"Te 5p": 90, "Te 5s": 6, "Ge 4p": 1, "the rest": 3}, "shares_within_0.3_eV_of_the_conduction_band_bottom_percent": {"Te 5p": 69, "Ge 4s": 22, "Te 5s": 2, "Ge 4p": 1, "the rest": 5}, "shares_of_the_highest_filled_state_percent": {"Te 5p": 79, "Te 5s": 13, "Ge 4p": 4, "the rest": 3}, "shares_of_the_lowest_empty_state_percent": {"Te 5p": 61, "Ge 4s": 30, "Te 5s": 3, "the rest": 7}}, "ground_state": {"method": "r²SCAN+rVV10", "program": "our DFT code", "energy_above_hull_meV_per_atom": 0, "magnetic_order": "none"}, "notes_on_the_results": {"notes": ["Part of Ge 4p lies far down, among the s bands, which pull its lower mark down to −11.2 eV, and can pull its centre too, which comes out at −4.77 eV, so neither is given as a value.", "The highest energy at which K 3p holds most of the states is −13.90 eV, and the next band begins 0.65 eV above that.", "The remaining notes are on the crystal's structure and ground state.", "In r²SCAN+rVV10, a gap as narrow as this crystal's is often half the real one, or less."]}, "run_times": {"this_property": ["Our DFT code, r²SCAN+rVV10 single point with density of states (16 atoms, 4×4×4 k-mesh, 8×8×8 k-mesh for the density of states): 57 s on 16 vCPUs (Intel Xeon)."]}}